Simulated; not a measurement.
{"formula": "La5PtZn4", "space_group": "P4/mmm", "property": "magnetic moments under pressure", "method": {"name": "r²SCAN, from cells of slightly less and more volume with the shape and atoms relaxed, at 0 K", "program": "dft", "known_error": "In our tests of r²SCAN on three strongly magnetic metals, the net moment's fall with pressure was within 12% of the measured one in two of them, but three times too small in YFe₂, and in 29 crystals whose d ln m/d ln V was 1 or more, another meta-GGA found no magnetic order in half, and typically differed by a factor of two in the rest."}, "notes": ["The values leave out spin–orbit coupling."], "caution": "The crystal's structure or ground state is in some doubt; see the notes after the results.", "structure": {"cell": {"a": 3.747, "c": 18.58}, "sites": [["La", "1a", 0, 0, 0], ["La", "2g", 0, 0, 0.2019], ["La", "2g", 0, 0, 0.4072], ["Pt", "1d", 0.5, 0.5, 0.5], ["Zn", "2h", 0.5, 0.5, 0.1011], ["Zn", "2h", 0.5, 0.5, 0.2999]], "relaxed_in": "r²SCAN", "starting_structure": "a calculated one from the Alexandria database"}, "values": {"log_moment_slope_with_log_volume": 3.63, "hydrostatic_bulk_modulus_GPa": 55.6}, "ground_state": {"method": "r²SCAN", "program": "dft", "energy_above_hull_meV_per_atom": 32, "magnetic_order": "ferrimagnetic", "kind_of_order_is_decided_in_this_method": false}, "notes_on_the_results": {"notes": ["With 2% less and more volume (steps of 0.02 in ln V), and the shape and atoms relaxed, in the same magnetic order, the pressure changes by +1.15 and −1.07 GPa, which is a bulk modulus of 55.6 GPa. Each 1% of volume changes a by 0.30% and c by 0.40%.", "The integral of the spin density's size, which is 0.05 μB per atom, changes by −7.62% when squeezed and by +6.90% when stretched, so d ln m/d ln V is 3.63. The net moment changes by −0.016 and +0.012 μB per formula unit.", "The remaining notes are on the crystal's structure and ground state.", "The magnetic order is undecided, since the lowest states are too close to rank with confidence. DFT often gives a metal weak moments that the real one lacks, so this one's may not be real."]}, "run_times": {"this_property": ["r²SCAN relaxation in a fixed cell, 5 runs (10 atoms, 507 k-points, spin-polarised): from 32 s (1 step) to 68 s (3 steps) on 16 vCPUs (AMD EPYC), summing to 3.9 min."]}}